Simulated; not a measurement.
{"formula": "BaMnV2O8", "space_group": "C2/m", "property": "orbital make-up of the electronic states", "method": {"name": "r²SCAN+U (U = 1.7 eV on Mn and 1 eV on V), with Löwdin's projections of the states", "program": "our DFT code", "known_error": "In our tests on eleven compounds of Cr to Ni, VASP's U, which acts on other orbitals than our DFT code's, gave the d states 1 to 9 points more of the valence edge, in one made the lowest empty state another band's, and moved the d states' centre up by up to 0.4 eV and the anion's p down by up to 0.6 in the five where those were compared, while another choice of orbitals often changes a share by 10 to 60% of itself."}, "notes": ["Our DFT code projects the states on free atoms' orbitals, made orthogonal by Löwdin's method, and our own script averages over energy, so counts and shares are approximate.", "A shell's centre is the mean energy of the middle 80% of its filled states, over all its element's atoms, and its marks are the means around their 10% and 90% points. Its count includes its share of the bonds, so a formally empty shell has one too.", "What a shell has below the lowest energy that is counted, as in the 2s bands of N, O and F, is left out, so its count can be short.", "Energies are from the valence-band top, and states are counted down to −12 eV, or −17 for Ba 5p. A shell may have gaps between its marks, so its centre is a mean and needn't be a level. Weight in a distant band can pull a mark far out, and the centre too.", "The U lowers the filled states of the shell that it acts on and raises the empty ones, so these figures depend on its size.", "The shares of the highest filled and the lowest empty state are means over any states that are degenerate with them. Those within 0.3 eV can differ, since a flatter band nearby can outweigh that state.", "The rest of the states lies in shells that aren't named, such as most elements' outer s, or in no orbital, as between the atoms. Most metals' empty p shells aren't projected on, so their neighbours' counts and shares take in part of that weight.", "The empty d shell of Ba is projected on for the shares, and not for the counts.", "The d shell of Ba is wide enough to take in part of the neighbours' states, so its weight in the filled states can be too high.", "These states are calculated without spin–orbit coupling, which would split Ba 5p.", "The remaining notes are on the crystal's structure and ground state.", "In our tests on oxides, the gap in r²SCAN with a U missed measured ones by 0.5 eV on average, and was about as often too wide as too narrow.", "r²SCAN+U can choose the wrong magnetic order, or give one to a crystal that really has none."], "caution": "The crystal's structure or ground state is in some doubt; see the notes after the results.", "structure": {"cell": {"a": 8.49, "b": 5.486, "c": 7.532, "beta": 94.38}, "sites": [["Ba", "2a", 0, 0, 0], ["Mn", "2c", 0, 0, 0.5], ["V", "4i", 0.3724, 0, 0.6981], ["O", "4i", 0.2191, 0, 0.5411], ["O", "4i", 0.3159, 0, 0.9039], ["O", "8j", 0.0125, 0.2382, 0.3203]], "relaxed_in": "r²SCAN+U (U = 1.7 eV on Mn and 1 eV on V)", "starting_structure": "a calculated one, made by putting other elements into a structure from the Materials Project or the Crystallography Open Database and relaxing it with the learned potential PET-OMat"}, "values": {"filled_shells": {"Ba 5p": {"electrons_per_atom": 5.9, "centre_eV": -10.13, "lower_mark_eV": -10.2, "upper_mark_eV": -9.5}, "Mn 3d": {"electrons_per_atom": 4.7, "centre_eV": -3.86, "lower_mark_eV": -5.1, "upper_mark_eV": -1.0}, "V 3d": {"electrons_per_atom": 2.9, "centre_eV": -2.98, "lower_mark_eV": -4.5, "upper_mark_eV": -1.6}, "O 2p": {"electrons_per_atom": 4.9, "centre_eV": -2.12, "lower_mark_eV": -4.4, "upper_mark_eV": -0.5}}, "shares_within_0.3_eV_of_the_valence_band_top_percent": {"O 2p": 92, "Mn 3d": 5, "V 3d": 1, "the rest": 1}, "shares_within_0.3_eV_of_the_conduction_band_bottom_percent": {"Mn 3d": 41, "O 2p": 29, "V 3d": 21, "Ba 5d": 1, "the rest": 8}, "shares_of_the_highest_filled_state_percent": {"O 2p": 98, "Mn 3d": 1, "the rest": 1}, "shares_of_the_lowest_empty_state_percent": {"Mn 3d": 40, "O 2p": 27, "V 3d": 26, "the rest": 7}, "other_spins_edge_below_the_valence_band_top_eV": 0.0, "other_spins_edge_above_the_conduction_band_bottom_eV": 0.37, "top_and_bottom_have_opposite_spins": false}, "ground_state": {"method": "r²SCAN+U", "program": "our DFT code", "energy_above_hull_meV_per_atom": 0, "magnetic_order": "ferromagnetic", "kind_of_order_is_decided_in_this_method": false}, "notes_on_the_results": {"notes": ["The highest energy at which Ba 5p holds most of the states is −9.97 eV, and the next band begins 4.65 eV above that.", "The remaining notes are on the crystal's structure and ground state.", "The magnetic order is undecided, since the lowest states are too close to rank with confidence.", "The gap depends on the order: in r²SCAN+U and on the same k-points, another state, with opposed spins and no net moment, has a gap that is 0.08 eV wider."]}, "run_times": {"this_property": ["Our DFT code, r²SCAN+U single point with density of states, 2 runs (12 atoms, 144 k-points, 1,152-point k-mesh for the density of states, spin-polarised): 48 to 71 s each on 16 vCPUs (AMD EPYC).", "Of these, the runs added for the analysis of the shells (methods run: r²SCAN+U) used 13 vCPU-minutes.", "Of these, the runs added for the analysis of the band edges (methods run: r²SCAN+U) used 19 vCPU-minutes.", "A calculation may also rest on runs that weren't added for it."]}}